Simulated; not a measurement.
{"formula": "K3Mg2PaS6", "space_group": "C2/m", "property": "refractive index and optical absorption", "method": {"name": "r²SCAN by independent particles, moved to HSE06's gap, without excitons, local fields, phonons or spin–orbit coupling", "program": "dft", "known_error": "In our tests on 54 crystals with direct gaps over 1.2 eV, it missed the refractive index measured below the gap by 3% on average, while Abbe numbers were about a quarter too high, and absorption near the edge was often only half the measured."}, "notes": ["If p, d or f levels of Pa form a band edge, spin–orbit coupling mixes them, which can brighten a weak or forbidden transition, though not one that parity forbids, and can shrink the spread between polarisations. r²SCAN misplaces the f levels of Pa, so the transitions from or to them are unreliable.", "The onsets share the error of HSE06's gap. In our three tests on gaps that end in an empty f level, HSE06 without spin–orbit coupling lay 0 to 1.1 eV above the measured optical gap.", "Coordinates of k are in the reciprocal axes of the conventional cell.", "The remaining notes are on the crystal's structure and ground state.", "Few compounds of Pa have been made, so a missing competing phase is likelier than usual.", "The gap in r²SCAN is typically 20 to 30% too narrow, by our tests.", "With spin–orbit coupling a gap in r²SCAN is usually too narrow, so it needn't be nearer the real one than the gap without."], "caution": "Some of these results are doubtful; see the notes after them.", "values": {"refractive_index_at_long_wavelengths": 2.12, "electronic_permittivity": 4.49, "refractive_index_at_589_nm": 2.21, "refractive_index_at_589_nm_by_polarisation": {"perpendicular to the ab plane": 2.13, "along b": 2.24, "along a": 2.25}, "birefringence_at_long_wavelengths": 0.086, "birefringence_at_589_nm": 0.113, "abbe_number": 16, "onset_of_direct_absorption_at_1_per_μm_eV": 3.68, "onset_above_band_gap_eV": 0.26, "onset_of_direct_absorption_at_10_per_μm_eV": 3.86, "direct_absorption_at_589_nm_per_μm": 0, "efficiency_of_an_ideal_solar_cell_0.5_μm_thick_by_direct_absorption_percent": 0.7}, "structure": {"cell": {"a": 6.75, "b": 11.696, "c": 7.643, "beta": 107.05}, "sites": [["K", "2a", 0, 0, 0], ["K", "4g", 0, 0.3304, 0], ["Mg", "4h", 0, 0.1663, 0.5], ["Pa", "2d", 0, 0.5, 0.5], ["S", "4i", 0.2339, 0, 0.6972], ["S", "8j", 0.2316, 0.334, 0.6961]], "relaxed_in": "r²SCAN", "starting_structure": "a calculated one from the Alexandria database"}, "ground_state": {"method": "r²SCAN", "program": "dft", "energy_above_hull_meV_per_atom": 12, "magnetic_order": "none"}, "notes_on_the_results": {"notes": ["Every transition is moved up by 1.10 eV, which makes the least direct gap 3.46 eV, as in HSE06. The band gap in HSE06 is 3.42 eV, and without phonons nothing is absorbed between the two.", "The transition across r²SCAN's least direct gap, at a point near k = (0.66, 0, −0.12), is forbidden or nearly so: its Kane energy 2|p|²/m is under 0.01 eV. The first transition at that point whose mean Kane energy is 1 eV or more lies 2.61 eV higher.", "Some polarisation reaches 1 per μm at 3.67 eV, and at 3.84 eV all of them do, a spread of 0.17 eV. The first polarisation lies at 5° from a and the last perpendicular to the ab plane, 85° apart.", "Up to 10 eV, the mean ε₂, smoothed by 0.1 eV, has peaks of 3.8 at 4.0 eV, 7.0 at 6.4 eV, 6.2 at 8.1 eV and 6.6 at 9.5 eV.", "Spin–orbit coupling, which is left out, narrows the least direct gap by 0.17 eV, and may move the onsets by as much."]}, "run_times": {"this_property": ["HSE06 single point with band energies (12 atoms, 36 k-points, bands at 7 k-points): 2.4 min on 16 vCPUs (Intel Xeon).", "r²SCAN single point with independent-particle optics (12 atoms, 4×4×4 k-mesh, 114 bands, k·p interpolation between the k-points): 71 s on 4 vCPUs (Intel Xeon).", "r²SCAN single point with independent-particle optics (12 atoms, 4×4×4 k-mesh, 1 k-point for the optics, 33 empty bands): 13 s on 4 vCPUs (AMD EPYC).", "Together these used 43 vCPU-minutes."]}}